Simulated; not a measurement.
{"formula": "RbGa3S5", "space_group": "P2_1/c", "property": "effective masses", "method": {"name": "r²SCAN+rVV10 without spin–orbit coupling or phonons, as the bare bands' conductivity masses, averaged over each edge's carriers at 300 K", "program": "The DFT code and BoltzTraP2 26.3.1", "known_error": "In our tests against HSE06 with spin–orbit coupling, r²SCAN's mean masses were 8% off for the electrons of 12 semiconductors and 13% off for the holes of nine, which were mostly too light."}, "notes": ["A carrier's mass is the harmonic mean over directions.", "The distance to the next band is the least at one k-point, among the states within 0.1 eV of the edge.", "The remaining notes are on the crystal's structure and ground state.", "The gap in r²SCAN+rVV10 is typically 20 to 30% too narrow, by our tests."], "structure": {"cell": {"a": 7.129, "b": 12.661, "c": 10.056, "beta": 101.97}, "sites": [["Rb", "4e", 0.1598, 0.1093, 0.4071], ["Ga", "4e", 0.2043, 0.0833, 0.8994], ["Ga", "4e", 0.2854, 0.666, 0.6243], ["Ga", "4e", 0.442, 0.6011, 0.2994], ["S", "4e", 0.057, 0.6405, 0.7461], ["S", "4e", 0.1868, 0.5999, 0.4079], ["S", "4e", 0.2814, 0.17, 0.0949], ["S", "4e", 0.3461, 0.6624, 0.0876], ["S", "4e", 0.4372, 0.0821, 0.7636]], "relaxed_in": "r²SCAN+rVV10", "starting_structure": "a calculated one from the Materials Project"}, "values": {"electron_mass_mₑ": 0.46, "electron_masses_by_direction_mₑ": {"at 2° from a": 0.36, "along b": 0.41, "at 2° from the normal to the ab plane": 0.71}, "electron_density_of_states_mass_mₑ": 0.44, "effective_density_of_conduction_states_at_300_K_per_cm3": 7.3e+18, "conduction_bottom_at": "Γ", "distance_to_the_next_conduction_band_eV": 0.26, "hole_mass_mₑ": 2.6, "hole_masses_by_direction_mₑ": {"at 5° from a": 1.6, "along b": 2.4, "at 5° from the normal to the ab plane": 8.8}, "hole_density_of_states_mass_mₑ": 3.1, "effective_density_of_valence_states_at_300_K_per_cm3": 1.4e+20, "valence_top_at": "Γ", "distance_to_the_next_valence_band_eV": 0.0}, "ground_state": {"method": "r²SCAN+rVV10", "program": "dft", "energy_above_hull_meV_per_atom": 0, "magnetic_order": "none"}, "run_times": {"this_property": ["r²SCAN+rVV10 single point with band energies, 6 runs (36 atoms, 12 k-points): from 25 s (bands at 24 k-points) to 1.8 min (bands at 320 k-points) on 16 vCPUs (AMD EPYC), summing to 6.8 min.", "BoltzTraP2, band interpolation and Boltzmann transport (36 atoms, 13 bands, 459 irreducible k-points): 12 s on 4 vCPUs (AMD EPYC).", "Together these used 1.8 vCPU-hours."]}}